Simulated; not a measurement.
{"formula": "BaO", "space_group": "Fm-3m", "property": "barrier to an ion's migration", "of": {"ion": "O", "charge": -2, "mechanism": "vacancy", "path": "the easiest"}, "method": {"name": "HSE06 in a supercell, on paths from nudged elastic bands in the learned potential PET-MAD", "program": "The DFT code, with UPET 0.3.1 and ASE 3.30 for the paths", "known_error": "In our tests on 21 barriers of charged defects in insulators, nearly all of them vacancies, HSE06 missed the measured one by 0.16 eV on average and was too low in 17, where r²SCAN missed by 0.13 eV."}, "notes": ["The barrier is the least energy, above the lowest form of one isolated vacancy, at which the hops that were found join into an endless path. The energy to make the vacancy, its binding to other defects, and zero-point motion are left out.", "The supercell has 54 atoms and repeats every 11.8 Å, with the crystal's lattice held. The vacancy is made by removing O²⁻, against a uniform background charge, so no polaron goes with it. The lattice is r²SCAN's, and HSE06's own could give another barrier. The potential has no notion of charge, so its own energies may be those of another charge.", "The potential's own values and the size corrections come from structures that the learned potential PET-MAD relaxed and DFT didn't. The potential was trained on r²SCAN, and has no notion of charge.", "Each energy has its own size correction, for the strain between the defect and its periodic copies, which the potential finds in a cell of 324 atoms. By a sum over point charges, the charge's interaction with its copies makes the barrier too high by about 0.8 eV divided by the static permittivity, which wasn't calculated.", "HSE06 samples the supercell's whole zone with one special k-point.", "Fixed settings of the search for hops, unless a run says otherwise: BFGS relaxes the defect's forms to 0.015 eV/Å or for 150 steps, whichever comes first. A band starts with 5 to 9 images between its ends, and has springs of 1 eV/Å² and the improved tangent. FIRE moves it to 0.3 eV/Å or for 25 steps, and then, with its top image climbing and looser limits for the others, to 0.04 eV/Å or for 80 steps. A band that passes a resting place is split there. A top image that hasn't settled is then moved on its own, by BFGS. A hop is given up if its ends relax to other places, if over 0.12 eV/Å is left on its top image, or if an atom jumps over 2.2 Å between images. In a larger cell BFGS relaxes each form and saddle to 0.01 eV/Å or for 110 steps, with a saddle kept from moving along its band. Any band still running 120 minutes into the search is stopped, and so is any relaxation at 180 minutes.", "Fixed settings of DFT's correction of a hop: it takes up to 10 quasi-Newton steps, which start from the potential's force constants and move no atom over 0.2 Å. They end once the next is predicted to change the energy by under 0.02 eV, or 0.06 after the last that is allowed, and that change is added. A saddle whose first forces reach 0.15 eV/Å (rms) is also tested by a step off it, if any step is left. HSE06 takes its own such steps after the semilocal functional's, from that one's geometry and force constants wherever it has settled the cell.", "The remaining notes are on the crystal's structure and ground state.", "The gap in r²SCAN is typically 20 to 30% too narrow, by our tests."], "caution": "Some of these results are doubtful; see the notes after them.", "values": {"barrier_eV": 0.78, "path_crosses_the_crystal": "in all three directions", "hops_calculated_in_DFT": [{"between": "two O sites", "length_Å": 3.92, "direction": "along ⟨110⟩", "saddle_above_the_lowest_form_eV": 0.78}], "neighbours_of_the_moving_ion": {"at_the_limiting_saddle": "2 Ba at 2.38 Å, 2 more Ba at 2.88 Å and 2 O at 3.27 Å", "nearest_other_atom_there": "Ba at 3.85 Å", "nearest_Ba_there_had_they_not_moved": "2.02 Å", "nearest_Ba_when_it_is_on_its_lattice_site": "6 at 2.77 Å"}, "size_correction_in_the_barrier_eV": -0.09, "by_the_learned_potential_alone": {"barrier_eV": 1.04, "energies_along_the_limiting_hop_without_size_correction_eV": [0.0, 0.2, 0.65, 1.02, 1.12, 1.03, 0.67, 0.2, 0.0], "limiting_hop_bows_by_Å": 0.6}}, "structure": {"cell": {"a": 5.544}, "sites": [["Ba", "4a", 0, 0, 0], ["O", "4b", 0.5, 0.5, 0.5]], "relaxed_in": "r²SCAN", "starting_structure": "a measured one from the Crystallography Open Database"}, "ground_state": {"method": "r²SCAN", "program": "dft", "energy_above_hull_meV_per_atom": 0, "magnetic_order": "none"}, "notes_on_the_results": {"notes": ["For comparison, r²SCAN by the DFT code puts the limiting saddle 0.81 eV above the same form of the vacancy, with the same correction for the cell's size, where HSE06 has 0.78.", "On the vacancy as r²SCAN had relaxed it, HSE06 found forces of 0.03 eV/Å (rms), so small that the gain from relaxing was only estimated. On the saddle as r²SCAN had relaxed it, HSE06 found forces of 0.06 eV/Å (rms), and took 1 step, which moved atoms by up to 0.07 Å.", "In the supercell the potential has 1.12 eV for the saddle that limits its own easiest path, and on the same structures, with no atom moved, a second potential, PET-OMat, has 1.35 eV.", "The search follows a limited number of forms and hops, and can miss a lower path. Of 2 candidate hops, 1 was followed to a saddle."]}, "run_times": {"this_property": ["HSE06 single point, 4 runs: from 3 s (2 atoms, 5×5×5 k-mesh) to 33 s (53 atoms, 1 k-point, charged cell) on 16 vCPUs (AMD EPYC), summing to 97 s.", "r²SCAN single point, 5 runs: from 3 s (2 atoms, 5×5×5 k-mesh) to 33 s (53 atoms, 1 k-point, charged cell) on 4 vCPUs, summing to 1.7 min.", "The learned potential PET-MAD, relaxations and nudged elastic bands for a vacancy's hops (53 atoms, at least 1 path, minima and saddles relaxed again with 323 atoms): 48 s on 16 vCPUs (Intel Xeon).", "The learned potential PET-MAD, finite-difference Hessian to precondition DFT's steps, 2 runs (53 atoms): 34 to 35 s each on 4 vCPUs (AMD EPYC).", "Together these used 50 vCPU-minutes."]}}